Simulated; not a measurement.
{"material": "amorphous SiO₂/largely crystalline HfO₂ with an oxide layer of 75% Ba and 25% Ga", "family": "dipole layers between amorphous silica and largely crystalline hafnia", "design": {"dopant": "Ba", "codopant": "Ga", "share": 25}, "added_cations_1e14_per_cm2": {"Ba": 5.44, "Ga": 1.81}, "method": "Learned potentials made this structure. NEP89 quenched the two films, and PET-MAD relaxed them, and then, with every mass set to 25 u, melted the middle of the stack at 5000 K, held it at 3200 K for 4.5 ps, cooled it to 1400 K in 9 ps and then to 100 K, and relaxed it. r²SCAN at 500 eV (PAW, Γ point, dipole correction) then relaxed it for up to 12 steps, towards 0.12 eV/Å. Atoms tagged 0 stayed where the potentials put them, and those tagged 2 moved as one body. The undoped stacks' and crystalline oxides' values were calculated beforehand in the DFT code, with the same PAW files. A threshold shift is the vacuum step of a blank, which is the same stack with a layer of HfO₂, less this stack's.", "check_against_measurements": "This method missed its check: for six elements, differences between mean shifts were 0.32 V off, where 0.25 was allowed and predicting no change gives 0.44. That supports a large change's direction, and not its size. The other quantities are unchecked. No measured shift was compared for Ba. No measured shift was compared for Ga.", "limits": "There is no silicon channel, gate metal or fixed charge, and the layer was put at the interface by hand. The potentials have no explicit long-range electrostatics. PET-MAD's energies favour large dipoles more than r²SCAN's do, so it probably exaggerates differences between layers. The slab's free faces can set its gap. The melt's height is fixed by an assumed volume for each oxide, which the added thickness mostly repeats.", "note": "This is one small glass. Its step scatters from glass to glass by 0.6 to 1.2 V, depending on the layer, so only the mean of many is a prediction. A state's shares are as the DFT code divides it among the atoms, and another division would give other shares.", "zero_of_the_shifts": "The blank only adds HfO₂ to HfO₂, which should shift nothing, yet its vacuum step lies 0.26 ± 0.05 V from that of the stack with no layer, for an unknown cause. So the zero of these shifts is unsure by about that much, and those from the blank were mostly more negative than the measured ones.", "threshold_shift_of_all_cells_V": {"mean": -0.986, "standard_error": 0.088, "cells": 128, "mean_from_the_stack_with_no_layer": -0.721}, "r2SCAN": {"vacuum_step_hafnia_less_silica_eV": -0.277, "slab_gap_eV": 4.284, "highest_filled_state_shares": {"Si": 0.0, "O": 0.95, "Hf": 0.04, "Ba": 0.0, "Ga": 0.0}, "lowest_empty_state_shares": {"Si": 0.2, "O": 0.67, "Hf": 0.02, "Ba": 0.04, "Ga": 0.06}, "threshold_shift_V": -1.576, "largest_force_left_eV_per_angstrom": 0.109, "dopants": {"Ba": {"effective_coordination_number": 6.37, "oxygen_bond_angstrom": 2.723, "share_of_its_oxygens_on_Si": 0.5, "share_of_its_oxygens_on_Hf": 0.56}, "Ga": {"effective_coordination_number": 3.95, "oxygen_bond_angstrom": 1.833, "share_of_its_oxygens_on_Si": 0.71, "share_of_its_oxygens_on_Hf": 0.29}}, "Si_O_Si_bridges": 43, "oxygens_on_one_Si": 10, "O_O_bonds": 0}, "structure_from_the_learned_potentials": {"cell_angstrom": [10.5, 10.5, 29.0], "elements": "Si Si Si O O O O O Si O O O O O O O O O Si O Si O O O Si O O O O O Si O Si O O Si Si O Si Si Si O O O Si O O O Si O O Si O Si Si O O O O O O O O Si O O O Si Si O Si Si Hf O O Hf Hf O Hf O O O O O O Hf O Hf O Hf Hf O O Hf Hf O O O O Hf O O Hf O O O O Hf Hf Hf O Hf O O O O O Hf O O O O O Hf O Hf Hf O Hf O O O Hf O Hf O O O O O Hf O O O O Ba Ba Ba Ga O O O Ba Ba O O Ba O O O Ga", "tags": "10100011001001011011010010101011010110001111011001101101000110010101100012212221222112122222121212221112112111221111212111212122111122222121112111111111111111111", "positions_angstrom": [[5.921, 8.268, 11.165], [5.356, 6.507, 5.712], [5.62, 1.449, 9.102], [4.18, 5.397, 5.55], [1.628, 4.806, 5.479], [1.114, 8.47, 7.646], [4.528, 1.452, 10.356], [5.33, 4.604, 12.307], [8.049, 5.33, 5.923], [6.78, 2.412, 8.376], [1.046, 1.089, 10.378], [6.089, 2.103, 5.859], [2.906, 4.525, 7.775], [4.102, 1.164, 12.995], [0.042, 10.028, 5.847], [9.148, 2.033, 9.727], [4.842, 7.2, 11.839], [6.75, 5.894, 5.118], [2.848, 5.61, 9.012], [7.384, 8.043, 11.65], [1.043, 8.726, 6.053], [5.556, 8.134, 9.563], [2.514, 9.02, 5.494], [9.442, 9.755, 8.18], [0.19, 1.924, 9.284], [4.476, 9.098, 7.398], [0.551, 8.197, 16.731], [7.927, 3.803, 6.432], [2.924, 10.06, 11.245], [8.487, 1.21, 6.628], [0.273, 4.664, 10.145], [0.916, 3.351, 9.445], [0.017, 8.71, 8.803], [0.443, 6.43, 13.579], [3.513, 2.834, 5.838], [4.31, 0.358, 11.64], [9.85, 0.636, 13.152], [0.571, 7.324, 5.393], [4.574, 1.642, 6.211], [4.758, 7.742, 8.232], [6.875, 4.075, 12.638], [0.752, 9.026, 10.179], [6.853, 0.728, 10.015], [7.26, 2.946, 11.491], [0.358, 5.767, 5.832], [0.16, 4.357, 11.713], [0.597, 10.203, 12.536], [5.62, 6.753, 7.294], [9.351, 6.058, 8.358], [1.41, 5.771, 9.775], [9.294, 4.956, 9.534], [4.083, 9.208, 5.817], [3.814, 5.194, 10.296], [1.868, 5.813, 14.07], [9.804, 0.37, 7.051], [9.609, 7.432, 9.123], [4.896, 7.964, 5.092], [0.142, 5.61, 7.453], [4.504, 1.344, 7.816], [8.747, 0.858, 11.978], [2.972, 5.635, 12.806], [0.369, 1.413, 7.755], [4.37, 0.25, 5.393], [4.268, 5.726, 11.797], [9.456, 5.36, 5.097], [1.733, 4.196, 14.451], [3.315, 7.041, 8.398], [1.342, 10.168, 11.11], [7.969, 1.647, 10.799], [8.207, 6.273, 7.244], [3.06, 4.377, 6.151], [7.349, 2.369, 6.84], [6.564, 7.325, 17.469], [9.916, 5.14, 23.852], [6.419, 7.947, 23.907], [8.096, 10.294, 19.728], [1.169, 9.098, 23.476], [9.918, 10.39, 23.853], [8.166, 3.847, 23.48], [6.432, 3.914, 19.818], [1.168, 7.628, 22.085], [1.166, 5.104, 21.894], [2.916, 5.14, 23.847], [1.016, 0.89, 18.145], [2.588, 6.509, 15.338], [2.918, 1.264, 22.377], [0.212, 1.971, 13.608], [8.169, 9.097, 23.48], [6.414, 2.697, 23.908], [6.416, 1.261, 22.382], [1.167, 3.848, 23.475], [8.165, 2.376, 22.094], [9.805, 3.863, 19.969], [2.918, 6.514, 22.377], [8.162, 5.088, 19.685], [4.676, 10.353, 21.895], [6.978, 8.934, 18.78], [2.918, 7.95, 23.903], [4.673, 5.104, 21.896], [4.668, 3.848, 23.478], [6.738, 5.542, 16.303], [2.938, 5.916, 20.27], [1.09, 10.247, 19.781], [8.168, 7.627, 22.091], [1.942, 8.598, 19.012], [6.448, 6.39, 20.172], [8.166, 5.101, 21.897], [2.494, 7.613, 17.14], [2.978, 2.035, 18.264], [7.768, 3.915, 15.988], [4.67, 7.628, 22.089], [9.915, 1.262, 22.38], [2.758, 0.926, 20.159], [6.52, 1.006, 20.272], [2.948, 2.026, 16.316], [4.604, 6.724, 18.04], [8.167, 10.352, 21.898], [9.957, 2.402, 18.525], [6.417, 5.138, 23.854], [4.223, 3.712, 18.492], [1.156, 6.099, 18.151], [3.302, 9.228, 16.55], [1.166, 10.353, 21.893], [10.196, 7.502, 18.408], [9.92, 7.949, 23.903], [6.376, 2.29, 18.59], [4.671, 9.098, 23.478], [1.165, 2.377, 22.086], [1.105, 4.988, 19.805], [9.379, 4.436, 14.698], [9.803, 9.129, 19.48], [9.984, 6.358, 20.224], [6.419, 6.511, 22.381], [4.668, 2.378, 22.088], [9.917, 6.513, 22.379], [6.418, 10.388, 23.856], [2.919, 10.39, 23.846], [1.436, 3.336, 18.763], [2.915, 2.7, 23.901], [8.27, 3.799, 18.024], [4.774, 5.276, 19.674], [6.352, 2.614, 16.565], [9.918, 2.699, 23.905], [9.925, 1.074, 20.243], [7.924, 5.326, 12.539], [2.44, 2.902, 12.11], [4.543, 9.387, 19.585], [8.186, 8.035, 13.972], [0.255, 3.232, 14.996], [4.81, 1.077, 18.192], [8.186, 1.205, 18.307], [9.26, 10.332, 14.374], [4.306, 4.269, 15.801], [1.11, 0.043, 15.728], [5.42, 9.717, 11.743], [8.429, 6.583, 18.126], [5.152, 0.318, 15.565], [6.539, 8.444, 15.949], [6.805, 3.505, 14.142], [10.025, 2.556, 16.477], [9.669, 5.172, 13.021]]}, "structure_after_r2SCAN": {"cell_angstrom": [10.5, 10.5, 29.0], "elements": "Si Si Si O O O O O Si O O O O O O O O O Si O Si O O O Si O O O O O Si O Si O O Si Si O Si Si Si O O O Si O O O Si O O Si O Si Si O O O O O O O O Si O O O Si Si O Si Si Hf O O Hf Hf O Hf O O O O O O Hf O Hf O Hf Hf O O Hf Hf O O O O Hf O O Hf O O O O Hf Hf Hf O Hf O O O O O Hf O O O O O Hf O Hf Hf O Hf O O O Hf O Hf O O O O O Hf O O O O Ba Ba Ba Ga O O O Ba Ba O O Ba O O O Ga", "tags": "10100011001001011011010010101011010110001111011001101101000110010101100012212221222112122222121212221112112111221111212111212122111122222121112111111111111111111", "positions_angstrom": [[5.946, 8.19, 11.157], [5.356, 6.507, 5.712], [5.639, 1.406, 9.072], [4.18, 5.397, 5.55], [1.628, 4.806, 5.479], [1.114, 8.47, 7.646], [4.584, 1.381, 10.345], [5.398, 4.494, 12.211], [8.049, 5.33, 5.923], [6.78, 2.412, 8.376], [1.026, 1.015, 10.376], [6.089, 2.103, 5.859], [2.906, 4.525, 7.775], [4.179, 1.138, 12.976], [0.042, 10.028, 5.847], [9.155, 1.968, 9.667], [4.874, 7.108, 11.82], [6.75, 5.894, 5.118], [2.873, 5.602, 9.004], [7.422, 7.946, 11.576], [1.043, 8.726, 6.053], [5.546, 8.123, 9.562], [2.514, 9.02, 5.494], [9.442, 9.755, 8.18], [0.204, 1.886, 9.284], [4.476, 9.098, 7.398], [0.656, 7.76, 16.496], [7.927, 3.803, 6.432], [2.951, 10.05, 11.268], [8.487, 1.21, 6.628], [0.3, 4.614, 10.105], [0.943, 3.306, 9.391], [0.017, 8.71, 8.803], [0.509, 6.198, 13.522], [3.513, 2.834, 5.838], [4.372, 0.305, 11.642], [9.818, 0.467, 13.045], [0.571, 7.324, 5.393], [4.574, 1.642, 6.211], [4.758, 7.742, 8.232], [6.926, 3.908, 12.506], [0.835, 8.951, 10.136], [6.868, 0.588, 9.874], [7.242, 2.802, 11.326], [0.358, 5.767, 5.832], [0.203, 4.207, 11.643], [0.568, 9.983, 12.483], [5.62, 6.753, 7.294], [9.351, 6.058, 8.358], [1.442, 5.73, 9.778], [9.321, 4.938, 9.514], [4.083, 9.208, 5.817], [3.904, 5.146, 10.2], [1.939, 5.55, 13.945], [9.804, 0.37, 7.051], [9.602, 7.434, 9.117], [4.896, 7.964, 5.092], [0.142, 5.61, 7.453], [4.504, 1.344, 7.816], [8.737, 0.666, 11.843], [2.998, 5.443, 12.645], [0.369, 1.413, 7.755], [4.37, 0.25, 5.393], [4.337, 5.621, 11.722], [9.456, 5.36, 5.097], [1.79, 3.926, 14.264], [3.315, 7.041, 8.398], [1.369, 10.092, 11.096], [7.973, 1.498, 10.693], [8.207, 6.273, 7.244], [3.06, 4.377, 6.151], [7.349, 2.369, 6.84], [6.637, 6.818, 17.242], [10.0, 4.603, 23.569], [6.503, 7.41, 23.624], [8.198, 9.785, 19.45], [1.253, 8.561, 23.193], [10.002, 9.853, 23.57], [8.251, 3.311, 23.198], [6.501, 3.402, 19.568], [1.252, 7.092, 21.803], [1.25, 4.567, 21.611], [3.0, 4.604, 23.565], [1.099, 0.392, 17.871], [2.756, 6.16, 15.175], [3.002, 0.728, 22.095], [0.208, 1.798, 13.389], [8.254, 8.56, 23.198], [6.499, 2.161, 23.625], [6.501, 0.724, 22.1], [1.251, 3.312, 23.193], [8.249, 1.84, 21.811], [9.893, 3.362, 19.704], [3.002, 5.978, 22.095], [8.24, 4.585, 19.423], [4.76, 9.817, 21.612], [7.08, 8.427, 18.523], [3.003, 7.414, 23.62], [4.757, 4.568, 21.613], [4.752, 3.311, 23.195], [6.719, 4.993, 16.202], [3.018, 5.389, 19.994], [1.173, 9.748, 19.511], [8.252, 7.09, 21.809], [2.048, 8.091, 18.815], [6.532, 5.879, 19.869], [8.251, 4.564, 21.615], [2.636, 7.175, 16.984], [3.057, 1.541, 17.992], [7.845, 3.453, 15.813], [4.754, 7.092, 21.807], [9.999, 0.725, 22.098], [2.848, 0.421, 19.873], [6.604, 0.484, 19.982], [2.982, 1.573, 16.045], [4.643, 6.294, 17.814], [8.251, 9.815, 21.615], [10.046, 1.901, 18.284], [6.501, 4.602, 23.572], [4.308, 3.216, 18.197], [1.249, 5.613, 17.87], [3.411, 8.81, 16.387], [1.25, 9.817, 21.611], [10.278, 7.002, 18.121], [10.005, 7.413, 23.621], [6.469, 1.785, 18.33], [4.755, 8.561, 23.196], [1.249, 1.84, 21.804], [1.187, 4.499, 19.524], [9.463, 4.146, 14.632], [9.897, 8.627, 19.199], [10.062, 5.85, 19.937], [6.503, 5.975, 22.099], [4.752, 1.842, 21.806], [10.001, 5.976, 22.097], [6.502, 9.851, 23.574], [3.003, 9.854, 23.564], [1.524, 2.84, 18.505], [3.0, 2.164, 23.619], [8.322, 3.266, 17.814], [4.849, 4.763, 19.397], [6.468, 2.085, 16.287], [10.002, 2.163, 23.622], [10.009, 0.563, 19.971], [8.0, 5.135, 12.457], [2.504, 2.796, 11.935], [4.649, 8.914, 19.317], [8.407, 7.796, 13.834], [0.358, 2.927, 14.862], [4.894, 0.59, 17.901], [8.281, 0.686, 18.026], [9.211, 10.185, 14.269], [4.412, 3.742, 15.488], [1.236, -0.407, 15.457], [5.448, 9.634, 11.763], [8.521, 6.073, 17.828], [5.289, -0.182, 15.361], [6.7, 7.932, 15.713], [6.869, 3.221, 13.948], [10.103, 2.134, 16.252], [9.724, 4.921, 13.0]]}, "run_times": ["melt and quench of 2 cells with the learned potential PET-MAD, 64 runs (161 atoms): 2,061 to 5,702 s each on 4 vCPUs (AMD EPYC, Intel Xeon).", "r²SCAN relaxation, 128 runs (161 atoms): 118 to 1,322 s each on 16 vCPUs (AMD EPYC, Intel Xeon).", "HSE06 single point, 4 runs (161 atoms): 533 to 965 s each on 16 vCPUs (AMD EPYC, Intel Xeon)."]}